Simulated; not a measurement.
{"formula": "MnGa2O4", "space_group": "Fd-3m", "property": "Raman spectrum", "method": {"name": "harmonic modes at Γ, from force constants by displacements in r²SCAN+U, and Raman tensors by perturbation theory in PBEsol, with Placzek's formula for a powder's areas at 532 nm and 300 K, off resonance", "program": "The DFT code, with our own scripts for the modes, their symmetries and their areas", "known_error": "In our tests on 11 magnets with a gap, ten of them with a U, half of 62 measured Raman lines were met within 1.2%, and nine in ten within 3.8%."}, "notes": ["Strongest means of largest area. Widths aren't calculated, and a narrow line may stand taller.", "At third order the DFT code takes a magnet only in a GGA without a U, whose gap is usually far too narrow, and the response may then be several times too large. So the lines' areas, the permittivity and any longitudinal frequency are unsettled, and nothing that rests on them counts as a value.", "Only a few kinds of bond are examined in naming a mode's motion, so it may also stretch others.", "Scattering by magnons is left out.", "The remaining notes are on the crystal's structure and ground state.", "In our tests on oxides of divalent Mn or Ni, the gap in r²SCAN with a U was mostly too narrow, by up to 1.8 eV.", "r²SCAN+U can choose the wrong magnetic order, or give one to a crystal that really has none."], "caution": "Some of these results are doubtful; see the notes after them.", "structure": {"origin_choice": 2, "cell": {"a": 8.454}, "sites": [["Mn", "8a", 0.125, 0.125, 0.125], ["Ga", "16d", 0.5, 0.5, 0.5], ["O", "32e", 0.2642, 0.2642, 0.2642]], "relaxed_in": "r²SCAN+U (U = 1.7 eV on Mn)", "starting_structure": "a calculated one from the Open Quantum Materials Database"}, "values": {"lines_allowed_by_symmetry": 5, "strongest_line_cm-1": null, "strongest_line_percent_of_area": null, "strongest_line_efficiency_1e-9_per_cm_per_sr": null, "total_efficiency_1e-9_per_cm_per_sr": null, "lines": [{"frequency_cm-1": 192, "symmetry": "T2g", "area_percent_of_strongest": null, "kinetic_energy_and_motion": "Mn 91%"}, {"frequency_cm-1": 351, "symmetry": "Eg", "area_percent_of_strongest": null, "kinetic_energy_and_motion": "O 100%; stretches Ga–O"}, {"frequency_cm-1": 463, "symmetry": "T2g", "area_percent_of_strongest": null, "kinetic_energy_and_motion": "O 93%"}, {"frequency_cm-1": 591, "symmetry": "T2g", "area_percent_of_strongest": null, "kinetic_energy_and_motion": "O 98%; stretches Ga–O"}, {"frequency_cm-1": 705, "symmetry": "A1g", "area_percent_of_strongest": null, "kinetic_energy_and_motion": "O 100%; stretches Mn–O and Ga–O"}], "optical_modes_by_where_symmetry_allows_them": {"Raman": "A1g + Eg + 3T2g", "infrared": "4T1u", "neither Raman nor infrared": "2A2u + 2Eu + T1g + 2T2u"}, "mean_electronic_permittivity_in_PBEsol": null}, "ground_state": {"method": "r²SCAN+U", "program": "dft", "energy_above_hull_meV_per_atom": 0, "magnetic_order": "antiferromagnetic"}, "notes_on_the_results": {"notes": ["By the unsettled areas, the line of largest area, at 705 cm⁻¹ and of symmetry A1g, has an efficiency of 641 × 10⁻⁹ per cm and steradian, and 78% of the area of all the lines. Together, they have 819 × 10⁻⁹ per cm and steradian.", "In the vibration at 705 cm⁻¹, with the largest move of an atom taken as 0.1 Å, the first-order changes of length include +0.05 Å for Ga–O (2.00 Å long) and −0.10 Å for Mn–O (2.04 Å long).", "With a least direct gap of only 1.02 eV in PBEsol, the Raman strengths are rough, and in our test a gap of 1.2 eV gave ZnO the wrong strongest line. They grow fast as a gap narrows, so any error in the gap shows in them, and a laser of 2.33 eV that is near the real gap, or above it, gives other strengths, by resonance.", "A separate calculation of its harmonic spectrum, by frozen waves, found no imaginary mode at its own wavevectors."]}, "run_times": {"this_property": ["r²SCAN+U finite-difference Γ-point phonons with their ground state (14 atoms, 5×5×5 k-mesh, spin-polarised): 57 s on 16 vCPUs (AMD EPYC).", "PBEsol single point, 3 runs (14 atoms, spin-polarised): from 7 s (4×4×4 k-mesh) to 11 s (7×7×7 k-mesh) on 4 vCPUs (AMD EPYC), summing to 27 s.", "PBEsol DFPT Raman tensors and χ⁽²⁾ with their ground state (14 atoms, 4×4×4 k-mesh, 6×6×6 k-mesh for the field's response in a reduced basis, spin-polarised): 11 min on 16 vCPUs (AMD EPYC).", "PBEsol single point with band energies, 2 runs (14 atoms, 7×7×7 k-mesh, spin-polarised): 12 s (bands at 9 k-points) and 19 s (bands at 48 k-points) on 4 vCPUs (AMD EPYC).", "Together these used 3.3 vCPU-hours."]}}